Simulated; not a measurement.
{"formula": "Se", "space_group": "P3_221", "property": "phonon spectrum", "method": {"name": "harmonic phonons by finite displacements in r²SCAN+rVV10", "program": "Our DFT code for the forces and phonopy 4.13 for the interpolation, with our own scripts for the force constants and sums", "known_error": "In our tests of r²SCAN, 11 of 136 crystals with a measured structure had an imaginary mode, and in 7 crystals whose lowest mode was at 20i to 73i cm⁻¹, VASP's lay within 9 cm⁻¹ of it."}, "notes": ["The force constants are from frozen waves at 4 distinct wavevectors, on a superlattice that is at least 9 Å across.", "The zone's boundary is listed only where a wave doubles the cell.", "An element's Born charges are left out, though with three or more atoms in the cell they can raise longitudinal modes near Γ.", "The dispersion's lines are in the reciprocal axes of the conventional cell, and run from Γ up to the wave that doubles the primitive cell. A point with * is interpolated, which is least sure for the lowest branches, and can make a real mode imaginary. On a superlattice under 10 Å across, a low mode with * can be off by half or more, as one was in our test of HfVGe.", "A negative frequency is an imaginary one.", "The remaining notes are on the crystal's structure and ground state.", "The gap in r²SCAN+rVV10 is typically 20 to 30% too narrow, by our tests."], "caution": "Some of these results are doubtful; see the notes after them.", "values": {"has_imaginary_modes": true, "most_imaginary_frequency_cm-1": -13, "most_imaginary_at": "Γ", "highest_frequency_cm-1": 276, "optical_frequencies_at_gamma_cm-1": [-13, 29, 43, 49, 49, 53, 55, 55, 85, 118, 118, 124, 124, 137, 137, 231, 231, 240, 240, 243, 243, 255, 271, 276], "frequencies_at_zone_boundary_cm-1": {"M": [12, 15, 23, 27, 27, 38, 43, 47, 47, 49, 60, 78, 120, 120, 124, 125, 135, 138, 231, 232, 240, 241, 242, 243, 258, 272, 273], "A": [28, 28, 47, 47, 54, 60, 61, 61, 61, 76, 82, 92, 106, 106, 117, 117, 123, 123, 205, 209, 212, 246, 246, 259, 259, 262, 262], "L": [35, 38, 40, 43, 52, 54, 59, 64, 72, 80, 80, 82, 108, 113, 114, 116, 122, 122, 204, 210, 211, 246, 246, 260, 260, 261, 261]}, "dispersion_cm-1": {"(ζ, 0, 0)": {"ζ = 0": [-13, 0, 0, 0, 29, 43, 49, 49, 53, 55, 55, 85, 118, 118, 124, 124, 137, 137, 231, 231, 240, 240, 243, 243, 255, 271, 276], "ζ = 1/4*": [-4, 14, 15, 24, 26, 37, 44, 45, 50, 56, 58, 82, 118, 119, 124, 125, 136, 138, 231, 231, 240, 241, 243, 243, 257, 272, 275], "ζ = 1/2": [12, 15, 23, 27, 27, 38, 43, 47, 47, 49, 60, 78, 120, 120, 124, 125, 135, 138, 231, 232, 240, 241, 242, 243, 258, 272, 273]}, "(ζ, ζ, 0)": {"ζ = 0": [-13, 0, 0, 0, 29, 43, 49, 49, 53, 55, 55, 85, 118, 118, 124, 124, 137, 137, 231, 231, 240, 240, 243, 243, 255, 271, 276], "ζ = 1/3*": [10, 10, 17, 30, 34, 34, 44, 44, 50, 54, 54, 77, 121, 121, 122, 124, 137, 137, 232, 232, 240, 242, 242, 243, 259, 273, 273], "ζ = 1/2": [12, 15, 23, 27, 27, 38, 43, 47, 47, 49, 60, 78, 120, 120, 124, 125, 135, 138, 231, 232, 240, 241, 242, 243, 258, 272, 273]}, "(0, 0, ζ)": {"ζ = 0": [-13, 0, 0, 0, 29, 43, 49, 49, 53, 55, 55, 85, 118, 118, 124, 124, 137, 137, 231, 231, 240, 240, 243, 243, 255, 271, 276], "ζ = 1/4*": [19, 28, 28, 30, 49, 49, 54, 58, 62, 67, 80, 90, 91, 97, 110, 131, 133, 146, 214, 221, 224, 239, 251, 252, 254, 269, 271], "ζ = 1/2": [28, 28, 47, 47, 54, 60, 61, 61, 61, 76, 82, 92, 106, 106, 117, 117, 123, 123, 205, 209, 212, 246, 246, 259, 259, 262, 262]}}, "density_of_states": {"bin_width_cm-1": 20, "percent_of_modes": [4, 10, 17, 7, 9, 7, 9, 2, 0, 0, 6, 7, 13, 7], "percent_imaginary": 0.2}, "mean_frequency_cm-1": null, "zero_point_energy_meV_per_atom": null, "vibrational_entropy_J_per_K_mol_atoms": null, "isochoric_heat_capacity_J_per_K_mol_atoms": null}, "measured": ["Measured on Se (trigonal, P3121): highest zone-centre phonon 237 cm⁻¹ (A1 Raman).", "Measured on Se (chain-structured selenium, P3121): highest zone-centre phonon 236 cm⁻¹ (powder, Raman spectroscopy).", "Measured on Se (trigonal, P3121): highest zone-centre phonon 29.5 meV (A1 mode, Raman)."], "structure": {"cell": {"a": 7.771, "c": 4.859}, "sites": [["Se", "3a", 0.1286, 0, "2/3"], ["Se", "6c", 0.221, 0.6912, 0.0964]], "relaxed_in": "r²SCAN+rVV10", "starting_structure": "a calculated one from the Alexandria database"}, "ground_state": {"method": "r²SCAN+rVV10", "program": "our DFT code", "energy_above_hull_meV_per_atom": 21, "magnetic_order": "none"}, "notes_on_the_results": {"notes": ["There are imaginary modes at 1 of the 4 wavevectors that were calculated. The lowest calculated mode is 13i cm⁻¹ at Γ. So the crystal would probably distort at 0 K, unless zero-point motion prevents it. Heat can make such a structure stable, which harmonic phonons can't show.", "The sums over the modes don't count as values, since they need every mode to be real. With every imaginary mode, which is 0.2% of all, taken as a real one of the same size, the sums over the zone give a mean frequency of 130 cm⁻¹, a zero-point energy of 24.2 meV per atom, and at 298 K an entropy of 44.4 and a heat capacity of 23.8 J/(K·mol of atoms). The lowest gap in the spectrum runs from 147 to 204 cm⁻¹.", "The remaining notes are on the crystal's structure and ground state.", "Another structure of this formula, a measured one (COD 9008579) in space group P3_221 too but with its atoms arranged differently, lies 21 meV per atom below the crystal."]}, "run_times": {"this_property": ["Our DFT code, r²SCAN+rVV10 single point (9 atoms, 128 k-points): 21 s on 4 vCPUs (Intel Xeon).", "Our DFT code, r²SCAN+rVV10 single point, 43 runs: from 11 s (9 atoms, 128 k-points) to 61 s (18 atoms, 64 k-points) on 16 vCPUs (Intel Xeon), summing to 23 min.", "phonopy, phonon spectrum and thermal properties from given force constants (9 atoms): 1 s on 4 vCPUs (Intel Xeon).", "phonopy, phonon density of states from given force constants (9 atoms): 1 s on 4 vCPUs (Intel Xeon).", "phonopy, phonon dispersion from given force constants (9 atoms): 1 s on 4 vCPUs (Intel Xeon).", "Together these used 6.3 vCPU-hours."]}}